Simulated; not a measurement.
{"formula": "YSc2Pd9", "space_group": "P4/mmm", "property": "orbital make-up of the electronic states", "method": {"name": "r²SCAN, with Löwdin's projections of the states", "program": "our DFT code", "known_error": "In our tests on 61 crystals, our DFT code and VASP agreed within 0.05 eV on a centre and 1 point on a share nine times in ten, but another choice of orbitals often changes a share by 10 to 60% of itself, and typically moves a centre by 0.1 eV, or by 0.3 for an early metal's d and 0.7 for a metal's p."}, "notes": ["Our DFT code projects the states on free atoms' orbitals, made orthogonal by Löwdin's method, and our own script averages over energy, so counts and shares are approximate.", "A shell's centre is the mean energy of the middle 80% of its filled states, over all its element's atoms, and its marks are the means around their 10% and 90% points. Its count includes its share of the bonds, so a formally empty shell has one too.", "Energies are from the Fermi level, and states are counted down to −12 eV, or −17 for Y 4d and Sc 3d. A shell may have gaps between its marks, so its centre is a mean and needn't be a level. Weight in a distant band can pull a mark far out, and the centre too.", "Densities of states are of both spins, and are converged to about 5%, except beside narrow peaks and in dips. Those at the Fermi level are averaged over about 0.1 eV, so beside a steep edge they take in its tail.", "The rest of the states lies in shells that aren't named, such as most elements' outer s, or in no orbital, as between the atoms. Most metals' empty p shells aren't projected on, so their neighbours' counts and shares take in part of that weight.", "The d shells of Y and Sc are wide enough to take in part of the neighbours' states, so their weight in the filled states and at the Fermi level can be too high."], "structure": {"cell": {"a": 4.023, "c": 12.002}, "sites": [["Y", "1a", 0, 0, 0], ["Sc", "2g", 0, 0, 0.3373], ["Pd", "1c", 0.5, 0.5, 0], ["Pd", "2e", 0, 0.5, 0.5], ["Pd", "2h", 0.5, 0.5, 0.3368], ["Pd", "4i", 0, 0.5, 0.1749]], "relaxed_in": "r²SCAN", "starting_structure": "a calculated one from the Alexandria database"}, "values": {"filled_shells": {"Y 4d": {"electrons_per_atom": 2.0, "centre_eV": -2.8, "lower_mark_eV": -4.5, "upper_mark_eV": -0.5}, "Sc 3d": {"electrons_per_atom": 1.7, "centre_eV": -2.57, "lower_mark_eV": -4.4, "upper_mark_eV": -0.4}, "Pd 4d": {"electrons_per_atom": 9.3, "centre_eV": -2.65, "lower_mark_eV": -4.3, "upper_mark_eV": -0.9}}, "states_at_the_fermi_level_per_eV_per_atom": 0.52, "mean_states_per_eV_per_atom_in_ranges_from_the_fermi_level": {"−1.5 to 0 eV": 1.06, "−0.3 to 0 eV": 0.85, "0 to 0.3 eV": 0.3, "0 to 1.5 eV": 0.15}, "shares_at_the_fermi_level_percent": {"Pd 4d": 58, "Sc 3d": 11, "Y 4d": 6, "the rest": 24}, "states_at_the_fermi_level_per_eV_per_atom_of_its_element": {"Y 4d": 0.39, "Sc 3d": 0.35, "Pd 4d": 0.41}}, "ground_state": {"method": "r²SCAN", "program": "our DFT code", "energy_above_hull_meV_per_atom": 4, "magnetic_order": "none"}, "notes_on_the_results": {"notes": ["Within 1.5 eV of the Fermi level the density of states, per eV and atom and averaged over about 0.1 eV, is highest (2.03) at the lower end of that range. Within 1.5 eV of the Fermi level it is lowest (0.044) at +1.35 eV."]}, "run_times": {"this_property": ["Our DFT code, r²SCAN single point with density of states (12 atoms, 243 k-points, 1,536-point k-mesh for the density of states): 24 s on 16 vCPUs (AMD EPYC)."]}}